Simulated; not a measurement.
{"formula": "La2PdAuZn4", "space_group": "Amm2", "property": "orbital make-up of the electronic states", "method": {"name": "r²SCAN, with Löwdin's projections of the states", "program": "our DFT code", "known_error": "In our tests on 61 crystals, our DFT code and VASP agreed within 0.05 eV on a centre and 1 point on a share nine times in ten, but another choice of orbitals often changes a share by 10 to 60% of itself, and typically moves a centre by 0.1 eV, or by 0.3 for an early metal's d and 0.7 for a metal's p."}, "notes": ["Our DFT code projects the states on free atoms' orbitals, made orthogonal by Löwdin's method, and our own script averages over energy, so counts and shares are approximate.", "A shell's centre is the mean energy of the middle 80% of its filled states, over all its element's atoms, and its marks are the means around their 10% and 90% points. Its count includes its share of the bonds, so a formally empty shell has one too.", "In our tests against measurement (in arXiv:1505.05245 and arXiv:2007.11150), r²SCAN put the d states of Zn and Cd 1.6 to 3.2 eV too high.", "Energies are from the Fermi level, and states are counted down to −12 eV, or −17 for La 5d and Zn 3d. A shell may have gaps between its marks, so its centre is a mean and needn't be a level. Weight in a distant band can pull a mark far out, and the centre too.", "Densities of states are of both spins, and are converged to about 5%, except beside narrow peaks and in dips. Those at the Fermi level are averaged over about 0.1 eV, so beside a steep edge they take in its tail.", "The d shell of La is wide enough to take in part of the neighbours' states, so its weight in the filled states and at the Fermi level can be too high.", "The f shell of La is empty in the free atom, so its count is mixed in from other states, and its weight in the filled states and at the Fermi level depends much on the projection.", "These states are calculated without spin–orbit coupling, which would split Au 5d."], "caution": "Some of these results are doubtful; see the notes after them.", "structure": {"cell": {"a": 7.049, "b": 4.561, "c": 10.046}, "sites": [["La", "2a", 0, 0, 0], ["La", "2b", 0.5, 0, 0.1669], ["Pd", "2a", 0, 0, 0.2859], ["Au", "2b", 0.5, 0, 0.8728], ["Zn", "4c", 0.1832, 0, 0.7115], ["Zn", "4c", 0.3095, 0, 0.45]], "relaxed_in": "r²SCAN", "starting_structure": "a calculated one from the Open Quantum Materials Database"}, "values": {"filled_shells": {"La 5d": {"electrons_per_atom": 2.7, "centre_eV": -2.41, "lower_mark_eV": -6.1, "upper_mark_eV": -0.3}, "La 4f": {"electrons_per_atom": 0.2, "centre_eV": -1.74, "lower_mark_eV": -5.4, "upper_mark_eV": -0.2}, "Pd 4d": {"electrons_per_atom": 9.4, "centre_eV": -3.23, "lower_mark_eV": -4.3, "upper_mark_eV": -2.3}, "Au 5d": {"electrons_per_atom": 9.6, "centre_eV": -5.2, "lower_mark_eV": -6.4, "upper_mark_eV": -4.1}, "Zn 3d": {"electrons_per_atom": 10.0, "centre_eV": -7.37, "lower_mark_eV": -7.7, "upper_mark_eV": -7.0}}, "states_at_the_fermi_level_per_eV_per_atom": 0.5, "mean_states_per_eV_per_atom_in_ranges_from_the_fermi_level": {"−1.5 to 0 eV": 0.44, "−0.3 to 0 eV": 0.54, "0 to 0.3 eV": 0.53, "0 to 1.5 eV": 0.51}, "shares_at_the_fermi_level_percent": {"La 5d": 46, "La 4f": 6, "Pd 4d": 3, "Au 5d": 1, "Zn 3d": 1, "the rest": 42}, "states_at_the_fermi_level_per_eV_per_atom_of_its_element": {"La 5d": 0.93, "La 4f": 0.12, "Pd 4d": 0.12, "Au 5d": 0.056, "Zn 3d": 0.008}}, "ground_state": {"method": "r²SCAN", "program": "our DFT code", "energy_above_hull_meV_per_atom": 25, "magnetic_order": "none"}, "notes_on_the_results": {"notes": ["Within 1.5 eV of the Fermi level the density of states, per eV and atom and averaged over about 0.1 eV, is highest (0.75) at +0.70 eV. It stays above half of that from −0.97 to +0.88 eV. Within 1.5 eV of the Fermi level it is lowest (0.27) at +1.15 eV.", "The rest of the states lies in shells that aren't named, such as most elements' outer s, or in no orbital, as between the atoms. At the Fermi level it is so large that the named shells are a poor description. Most metals' empty p shells aren't projected on, so their neighbours' counts and shares take in part of that weight."]}, "run_times": {"this_property": ["Our DFT code, r²SCAN single point with density of states (8 atoms, 405 k-points, 2,560-point k-mesh for the density of states): 47 s on 16 vCPUs (AMD EPYC)."]}}